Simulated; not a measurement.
{"formula": "Sc2HfSe4", "space_group": "C2/m", "property": "relaxed structure and formation energy", "method": {"name": "r²SCAN", "program": "dft", "known_error": "On compounds other than oxides and halides in our tests, it missed measured formation enthalpies by 0.06 eV per atom and volumes by 1.6% on average. Its competing phases and elements may have used any of our builds. Put on one zero, their energies agreed within 0.13 meV per atom in nine of ten, but about one magnetic run in fifty ended in another state."}, "notes": ["A learned potential took the relaxation's first steps, and DFT finished it. No distortion of lower symmetry was looked for, except any that an order of spins or orbitals brings, so the crystal may be unstable against one.", "The values with spin–orbit coupling rest on a further run, with no atom moved. All the others leave it out.", "The hull is built from a list of measured and predicted phases of these elements, in the same method. Most of those were relaxed by a learned potential and then loosely by DFT, which in a few left the potential's cell as it was.", "In our tests the cohesive energies of 22 transition metals missed by 0.4 eV per atom on average, and a compound carries its elements' errors in proportion.", "The states at the Fermi level are averaged over about 0.1 eV.", "A label such as Se1 counts that element's sites, in the structure's order.", "The formation energy is relative to hcp Sc (ferromagnetic in r²SCAN, unlike the real metal; the moments lower that metal by about 40 meV per Sc atom), hcp Hf and trigonal Se.", "Our list of phases has no other structure of this formula, so none was compared."], "values": {"formation_energy_eV_per_atom": -1.735, "energy_above_hull_meV_per_atom": 52, "cohesive_energy_eV_per_atom": 5.24, "band_gap_eV": 0.0, "states_at_fermi_level_per_eV_per_atom": 0.2, "unenhanced_sommerfeld_coefficient_mJ_per_K2_per_mol_of_atoms": 0.47, "density_g_per_cm3": 6.03, "volume_Å3_per_atom": 22.99, "magnetic_order": "none", "formation_energy_with_spin_orbit_eV_per_atom": -1.733, "band_gap_with_spin_orbit_eV": 0.0, "states_at_fermi_level_with_spin_orbit_per_eV_per_atom": 0.2, "dimensions_of_bonding": 3, "is_polar": false, "nearest_neighbours_Å": {"Hf–Se": 2.67, "Sc–Se": 2.68}, "neighbours": {"Sc": "6 Se at 2.68 to 2.82 Å and 1 Hf at 3.15 Å [ScSe₆ octahedron, angles 85 to 94°]", "Hf": "6 Se (2 at 2.67 and 4 at 2.72 Å) and 2 Sc at 3.15 Å [HfSe₆ octahedron]", "Se1": "1 Hf at 2.67 Å and 3 Sc (2 at 2.68 and 1 at 2.69 Å)", "Se2": "2 Hf at 2.72 Å and 3 Sc (2 at 2.77 and 1 at 2.82 Å)"}, "shortest_distances_of_other_pairs_Å": {"Sc–Sc": 3.68, "Hf–Hf": 3.85}, "lowest_mixture_of_other_formulas": [{"formula": "Sc2Se3", "space_group": "Fddd", "share_of_atoms": 0.714, "formation_energy_eV_per_atom": -1.97, "structure_is_from": "the Materials Project"}, {"formula": "HfSe", "space_group": "P-6m2", "share_of_atoms": 0.286, "formation_energy_eV_per_atom": -1.331, "structure_is_by_analogy": true}], "energy_above_that_mixture_meV_per_atom": 52}, "structure": {"cell": {"a": 14.049, "b": 3.853, "c": 6.77, "beta": 118.56}, "sites": [["Sc", "4i", 0.2549, 0, 0.236], ["Hf", "2a", 0, 0, 0], ["Se", "4i", 0.1192, 0, 0.7898], ["Se", "4i", 0.3728, 0, 0.7095]], "relaxed_in": "r²SCAN", "before_relaxation": {"source": "a calculated one from the Alexandria database", "space_group": "C2/m", "cell": {"a": 14.141, "b": 3.84, "c": 6.758, "beta": 118.01}, "sites": [["Sc", "4i", 0.2538, 0, 0.2356], ["Hf", "2a", 0, 0, 0], ["Se", "4i", 0.1192, 0, 0.7891], ["Se", "4i", 0.3741, 0, 0.7079]]}}, "notes_on_the_results": {"notes": ["Through its 6 Se, Sc shares a face with 1 Hf, edges with 6 Sc, and corners with 6 Hf. Through its 6 Se, Hf shares faces with 2 Sc, edges with 2 Hf, and corners with 12 Sc.", "No lower state came from starting with parallel spins.", "It has no gap, as the valence and conduction bands overlap, by at least 0.39 eV.", "With spin–orbit coupling it has no gap, as the valence and conduction bands overlap by at least 0.38 eV. Without it there is none, as they overlap by at least 0.39 eV. The two overlaps come from different k-points, so a change in them needn't all be the coupling's."]}, "run_times": {"relaxation_and_ground_state": ["The learned potential PET-MAD, first guess at the structure, which DFT may not use (7 atoms): 13 s on 4 vCPUs (Intel Xeon).", "r²SCAN single point, 5 runs (7 atoms): from 14 s (60 k-points, spin-polarised) to 20 s (540 k-points) on 4 vCPUs, summing to 84 s.", "r²SCAN relaxation (7 atoms, 240 k-points, 6 steps): 8 s on 16 vCPUs (AMD EPYC).", "r²SCAN single point with band energies, 2 runs (7 atoms, 288 k-points): 10 s (bands at 372 k-points) and 18 s (bands at 1,448 k-points) on 16 vCPUs (AMD EPYC).", "r²SCAN single point with band energies, 2 runs (7 atoms, 288 k-points): 10 s (bands at 23 k-points) and 16 s (bands at 15 k-points) on 4 vCPUs.", "r²SCAN single point with density of states (7 atoms, 135 k-points, 1,080-point k-mesh for the density of states): 6 s on 16 vCPUs (AMD EPYC).", "r²SCAN+SOC single point with density of states (7 atoms, 135 k-points, 1,080-point k-mesh for the density of states): 24 s on 16 vCPUs (AMD EPYC).", "r²SCAN+SOC single point with band energies (7 atoms, 135 k-points, bands at 14 k-points): 10 s on 16 vCPUs (AMD EPYC).", "Together these used 28 vCPU-minutes."]}}